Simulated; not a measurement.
{"formula": "Sr2CrOsO6", "space_group": "R-3", "property": "band gap", "method": {"name": "HSE06, without phonons or spin–orbit coupling", "program": "dft", "known_error": "In our tests on 44 magnetic insulators of 3d metals, HSE06 missed the measured gap, mostly an edge of absorption, by 0.7 eV on average, and was usually too wide."}, "notes": ["The least direct gap is taken within one spin.", "Spin–orbit coupling, which is left out, may change this gap.", "An atomic sphere holds only a third to three quarters of a 4d or 5d ion's spin.", "Coordinates of k are in the reciprocal axes of the conventional cell.", "The remaining notes are on the crystal's structure and ground state.", "The magnetic orders were compared without spin–orbit coupling, which is strong on Os, and can change which is lowest.", "r²SCAN+U can choose the wrong magnetic order, or give one to a crystal that really has none."], "caution": "Some of these results are doubtful; see the notes after them.", "structure": {"cell": {"a": 5.535, "c": 13.459}, "sites": [["Sr", "6c", 0, 0, 0.2499], ["Cr", "3a", 0, 0, 0], ["Os", "3b", 0, 0, 0.5], ["O", "18f", 0.001, 0.4666, 0.2498]], "relaxed_in": "r²SCAN+U (U = 1 eV on Cr)", "starting_structure": "a calculated one from the Materials Project"}, "values": {"band_gap_eV": 2.23, "gap_type": "between opposite spins", "valence_top_at": "zone-boundary point k = (0, 0.5, 1)", "conduction_bottom_at": "zone-boundary point k = (0, 0.5, 1)", "least_direct_gap_eV": 2.93, "least_direct_gap_at": "zone-boundary point k = (0, 0.5, 1)", "band_gap_with_spin_orbit_eV": null, "sizes_of_the_largest_moments_within_atomic_spheres_μB": {"Cr": 2.35, "Os": 1.38, "O": 0.1}}, "measured": ["Measured: ordered moment 2.03 μB (for Cr, give or take 0.3, at 2 K, by neutron diffraction, on a powder).", "Measured: ordered moment 0.73 μB (for Os, give or take 0.3, at 2 K, by neutron diffraction, on a powder).", "Measured: ordered moment 2.03 μB (for Cr, 2 K, neutron powder diffraction).", "Measured: ordered moment 0.73 μB (for Os, 2 K, neutron powder diffraction)."], "ground_state": {"method": "r²SCAN+U", "program": "dft", "energy_above_hull_meV_per_atom": 0, "band_gap_eV": 1.03, "band_gap_with_spin_orbit_eV": 0.83, "magnetic_order": "ferrimagnetic"}, "notes_on_the_results": {"notes": ["The valence top is in the spin of the negative moments, and the conduction bottom in the other.", "HSE06 can hold up moments and open a false gap in a compound of a 4d or 5d metal that is really a metal, as many ruthenates and molybdates are.", "HSE06 with spin–orbit coupling isn't set up here for magnets. The change that the coupling makes in r²SCAN+U would leave a gap of 2.03 eV, but what it does to this partly filled shell there needn't hold in HSE06."]}, "run_times": {"this_property": ["HSE06 single point with band energies (10 atoms, 4×4×4 k-mesh, bands at 1 k-point, spin-polarised): 20 s on 16 vCPUs (AMD EPYC)."]}}